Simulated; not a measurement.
{"formula": "MnZn2Ge", "space_group": "P4/mmm", "property": "altermagnetism and spin splitting", "method": {"name": "r²SCAN", "program": "dft", "known_error": "Its classing of a given order agreed with a second analysis for all 137 antiferromagnets in our tests, so it is as sure as the calculated order and structure."}, "notes": ["The remaining notes are on the crystal's structure and ground state.", "r²SCAN can give a metal moments that are too large, or that the real one lacks, and can choose the wrong order."], "values": {"is_altermagnet": false, "largest_spin_moment_within_a_sphere_μB": 3.65}, "structure": {"cell": {"a": 3.807, "c": 4.032}, "sites": [["Mn", "1a", 0, 0, 0], ["Zn", "2e", 0, 0.5, 0.5], ["Ge", "1c", 0.5, 0.5, 0]], "relaxed_in": "r²SCAN", "starting_structure": "a calculated one from the Alexandria database"}, "ground_state": {"method": "r²SCAN", "program": "dft", "energy_above_hull_meV_per_atom": 57, "magnetic_order": "antiferromagnetic"}, "notes_on_the_results": {"notes": ["In the calculated order, spins are opposed in all of the Mn–Mn pairs at 3.81 Å and in all at 4.03 Å. The real crystal's pattern can be another.", "It isn't an altermagnet, since a translation takes one spin's atoms to the other's, which makes the two spins' bands the same at every k-point. None of the orders that were searched is one."]}}